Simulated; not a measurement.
{"formula": "LaCuF5", "space_group": "C2/c", "property": "relaxed structure and formation energy", "method": {"name": "r²SCAN", "program": "dft", "known_error": "On oxides and halides in our tests, it missed measured formation enthalpies by 0.07 eV per atom and volumes by 1% on average. Its competing phases and elements may have used any of our builds. Put on one zero, their energies agreed within 0.13 meV per atom in nine of ten, but about one magnetic run in fifty ended in another state."}, "notes": ["A learned potential took the relaxation's first steps, and DFT finished it. No distortion of lower symmetry was looked for, except any that an order of spins or orbitals brings, so the crystal may be unstable against one.", "The hull is built from a list of measured and predicted phases of these elements, in the same method. Most of those were relaxed by a learned potential and then loosely by DFT, which in a few left the potential's cell as it was.", "In our tests the cohesive energies of 22 transition metals missed by 0.4 eV per atom on average, and a compound carries its elements' errors in proportion.", "A label such as F1 counts that element's sites, in the structure's order.", "The formation energy is relative to double hcp La, fcc Cu and F₂ molecules.", "Our list of phases has no other structure of this formula, so none was compared.", "r²SCAN can choose the wrong magnetic order, or give one to a crystal that really has none."], "caution": "Some of these results are doubtful; see the notes after them.", "structure": {"cell": {"a": 9.134, "b": 7.031, "c": 7.74, "beta": 114.53}, "sites": [["La", "4e", 0, 0.4384, 0.25], ["Cu", "4a", 0, 0, 0], ["F", "4e", 0, 0.0898, 0.25], ["F", "8f", 0.0185, 0.3141, 0.9684], ["F", "8f", 0.2219, 0.0335, 0.6158]], "relaxed_in": "r²SCAN", "before_relaxation": {"source": "a calculated one from the Alexandria database", "space_group": "C2/c", "cell": {"a": 9.165, "b": 7.039, "c": 7.836, "beta": 114.15}, "sites": [["La", "4e", 0, 0.4411, 0.25], ["Cu", "4a", 0, 0, 0], ["F", "4e", 0, 0.0925, 0.25], ["F", "8f", 0.0169, 0.3148, 0.9689], ["F", "8f", 0.2248, 0.0317, 0.616]]}}, "values": {"formation_energy_eV_per_atom": -3.256, "energy_above_hull_meV_per_atom": 106, "cohesive_energy_eV_per_atom": 5.0, "band_gap_eV": 1.48, "gap_is_direct": false, "least_direct_gap_eV": 1.52, "density_g_per_cm3": 4.37, "volume_Å3_per_atom": 16.15, "magnetic_order": "antiferromagnetic", "kind_of_order_is_decided_in_this_method": true, "net_moment_μB_per_formula_unit": 0.0, "dimensions_of_bonding": 3, "is_polar": false, "nearest_neighbours_Å": {"Cu–F": 1.86, "La–F": 2.32}, "neighbours": {"La": "7 F at 2.32 to 2.45 Å [LaF₇ pentagonal bipyramid]", "Cu": "6 F (2 at 1.86, 2 at 2.04 and 2 at 2.24 Å) [CuF₆ octahedron, uneven bonds, angles 80 to 100°]", "F1": "2 Cu at 2.04 Å (144° apart) and 1 La at 2.45 Å", "F2": "1 Cu at 2.24 Å and 2 La at 2.38 and 2.42 Å", "F3": "1 Cu at 1.86 Å and 1 La at 2.32 Å"}, "shortest_distances_of_other_pairs_Å": {"La–Cu": 3.64, "Cu–Cu": 3.87, "La–La": 3.97}, "lowest_mixture_of_other_formulas": [{"formula": "LaF3", "space_group": "P-3c1", "share_of_atoms": 0.571, "formation_energy_eV_per_atom": -4.508, "structure_is_from": "the Materials Project"}, {"formula": "CuF2", "space_group": "P2_1/c", "share_of_atoms": 0.429, "formation_energy_eV_per_atom": -1.833, "structure_is_from": "the Materials Project"}], "energy_above_that_mixture_meV_per_atom": 106}, "notes_on_the_results": {"notes": ["Through its 7 F, La shares edges with 2 La and 2 Cu, and corners with 4 Cu. Through its 6 F, Cu shares edges with 2 La, and corners with 4 La and 2 Cu (Cu–F–Cu 144°).", "The band gap is indirect, from the zone-boundary point k = (0.5, 0.5, 0) to the zone-boundary point k = (0, 0, 0.5). The least direct gap lies at the zone-boundary point k = (0.5, 0.5, 0). Here k is in the reciprocal axes of the conventional cell.", "Without a U, the gap in r²SCAN of a compound with moments on an open d shell can be several times too narrow."]}, "run_times": {"relaxation_and_ground_state": ["The learned potential PET-MAD, first guess at the structure, which DFT may not use (14 atoms): 15 s on 4 vCPUs (AMD EPYC).", "r²SCAN single point, 2 runs (14 atoms): 13 s (98 k-points, light settings) and 14 s (45 k-points, spin-polarised) on 4 vCPUs (AMD EPYC).", "r²SCAN single point, 14 runs (spin-polarised): from 8 s (14 atoms, 98 k-points, light settings) to 18 s (14 atoms, 192 k-points) on 16 vCPUs (AMD EPYC), summing to 2.8 min.", "r²SCAN relaxation, 3 runs (14 atoms, spin-polarised): from 11 s (98 k-points, 2 steps) to 37 s (192 k-points, 6 steps) on 16 vCPUs (AMD EPYC), summing to 64 s.", "r²SCAN single point with band energies, 3 runs (14 atoms, 192 k-points, spin-polarised): from 19 s (bands at 30 k-points) to 29 s (bands at 182 k-points) on 16 vCPUs (AMD EPYC), summing to 70 s.", "Together these used 83 vCPU-minutes."]}}